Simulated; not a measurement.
{"formula": "Ag5BiTe4", "space_group": "Pmmn", "property": "effective masses", "method": {"name": "r²SCAN+rVV10 without spin–orbit coupling or phonons, as the bare bands' conductivity masses, averaged over each edge's carriers at 300 K", "program": "The DFT code and BoltzTraP2 26.3.1"}, "notes": ["A carrier's mass is the harmonic mean over directions.", "The distance to the next band is the least at one k-point, among the states within 0.1 eV of the edge.", "Spin–orbit coupling on its heavy atoms can change the masses markedly.", "Spin–orbit coupling splits a degenerate valence top, and can make the holes' density-of-states mass lighter.", "Coordinates of k are in the reciprocal axes of the conventional cell.", "The remaining notes are on the crystal's structure and ground state.", "The ground state's band edges weren't searched for again with spin–orbit coupling, so its gap with that may be too wide. The ground state's two gaps alone don't show whether spin–orbit coupling has inverted the bands.", "r²SCAN+rVV10 puts Cu's and Ag's filled d levels too high, so such a compound's gap is typically 0.6 to 1.1 eV too narrow, and can close."], "caution": "Some of these results are doubtful; see the notes after them.", "values": {"electron_mass_mₑ": 0.17, "electron_masses_by_direction_mₑ": {"along b": 0.084, "along a": 0.29, "along c": 0.43}, "electron_density_of_states_mass_mₑ": 0.32, "effective_density_of_conduction_states_at_300_K_per_cm3": 4.5e+18, "conduction_bottom_at": "near k = (0, 0, 0.14)", "distance_to_the_next_conduction_band_eV": 0.68, "hole_mass_mₑ": 0.16, "hole_masses_by_direction_mₑ": {"along b": 0.056, "along c": 0.73, "along a": 17}, "hole_density_of_states_mass_mₑ": 1.0, "effective_density_of_valence_states_at_300_K_per_cm3": 2.5e+19, "valence_top_at": "zone-boundary point k = (0.5, 0.5, 0.5)", "distance_to_the_next_valence_band_eV": 0.0}, "structure": {"origin_choice": 2, "cell": {"a": 11.343, "b": 10.039, "c": 4.548}, "sites": [["Ag", "2a", 0.25, 0.25, 0.1146], ["Ag", "8g", 0.0636, 0.0503, 0.2414], ["Bi", "2b", 0.25, 0.75, 0.6389], ["Te", "4e", 0.25, 0.0572, 0.6252], ["Te", "4f", 0.5542, 0.25, 0.9254]], "relaxed_in": "r²SCAN+rVV10", "starting_structure": "a calculated one from the Alexandria database"}, "ground_state": {"method": "r²SCAN+rVV10", "program": "dft", "energy_above_hull_meV_per_atom": 41, "magnetic_order": "none"}, "notes_on_the_results": {"notes": ["Two bands meet at the valence top, to within 5 meV.", "Spin–orbit coupling may invert these bands, which would make these masses false.", "The gap of these bands, 0.17 eV, is well under HSE06's with spin–orbit coupling, 0.35, so a light band's mass is probably too light.", "The remaining notes are on the crystal's structure and ground state.", "The crystal's relaxation moved far from the starting structure."], "on_the_method": {"known_error": "These bands' gap is far from HSE06's, which our tests don't cover, and a light band's mass can then be off by a factor of two or more."}}, "run_times": {"this_property": ["r²SCAN+rVV10 single point with band energies, 6 runs (20 atoms, 40 k-points): from 23 s (bands at 28 k-points) to 2.9 min (bands at 255 k-points) on 16 vCPUs (Intel Xeon), summing to 10 min.", "r²SCAN+rVV10 single point with band energies (20 atoms, 40 k-points, bands at 1 k-point): 29 s on 4 vCPUs (Intel Xeon).", "BoltzTraP2, band interpolation and Boltzmann transport (20 atoms, 4 bands, 654 irreducible k-points): 8 s on 4 vCPUs (AMD EPYC).", "Together these used 2.7 vCPU-hours."]}}